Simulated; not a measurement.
{"material": "AlN with Sr on 12.5% of the cation sites and Ti on 12.5% of the cation sites, stress-free", "wanted": "its permittivity, stiffness and piezoelectric constants", "series": ["AlN with 6 X on cation sites and 6 Ti on cation sites, in a cell of 48 formula units, stress-free: the element X changes", "AlN with n Sr on cation sites and n Ti on cation sites, in a cell of 48 formula units, stress-free: the number n changes", "AlN with 6 Sr on cation sites and 6 X on cation sites, in a cell of 48 formula units, stress-free: the element X changes"], "method": "Plane-wave PAW DFT in our DFT code, at 0 K, in a neutral periodic cell of 48 formula units, Al36Sr6Ti6N48, with a smooth cutoff centred at 570 eV (510 in HSE06). Structures were searched with the learned potential PET-MAD, and relaxed on the forces of r²SCAN+rVV10. The cations are in one fixed quasi-random arrangement. The cell's a and c are relaxed, and it keeps its hexagonal shape. Values in r²SCAN, PBEsol, LDA and HSE06 are each relaxed again in that functional, on its own lattice. Gaps are between the last filled and the first empty level on four k-points that include Γ, after a search for lower electronic states. Optical permittivities and Born charges are by perturbation theory, on k-points that our DFT code refines. The ions' harmonic response, the stiffness and the Berry phases are by finite differences on the k-point (¼, ¼, ¼), and in HSE06 on those four points.", "definitions": "Permittivities are relative and at fixed strain, stiffnesses are at fixed field, and piezoelectric constants are the proper ones. All are those of one domain, with no part from moving walls, hopping defects or a change of phase. Axis 3 is c, from a cation to the anion that it bonds along c, and the tensors are averaged about it. d33f = e33/C33 and e31f = e31 − e33·C13/C33 are a clamped film's, kt² = e33²/(e33² + ε₀·ε33·C33), and the sound speed is the longitudinal one at open circuit. The effective polar frequency is that at which one vibration with all the Born charges' strength would give the ions' part of the permittivity. The shifts are means along axis 3, for a field or a strain along it, and linearity is tested only there. Coordinations are Hoppe's effective ones.", "known_errors": ["Mean errors of r²SCAN+rVV10 against measurements at room temperature, with marks that were set beforehand: undoped wurtzites' stiffness, 5% on 15 values (mark 10%); undoped wurtzites' piezoelectric constants, 17% on 6 values (mark 20%); undoped wurtzites' static permittivity, 8% on 5 values (mark 15%); AlScN's stiffness, 5% on 14 values (mark 10%) and 8% on 6 changes with doping (mark 50%); AlScN's piezoelectric constants e, 10% on 11 values (mark 20%) and 22% on 2 changes with doping (mark 50%); AlScN's piezoelectric constants d, 13% on 7 values (mark 30%); d33 in wurtzite alloys other than AlScN, 57% on 4 values (mark 30%), which misses; their gain in d33, 37% on 6 changes with doping (mark 50%); AlN alloys' coupling, 36% on 7 values (mark 30%) and 65% on 2 changes with doping (mark 50%), which misses; AlN alloys' sound speed, 6% on 5 values (mark 7%) and 20% on 3 changes with doping (mark 50%); AlN alloys' static permittivity, 19% on 8 values (mark 20%); wurtzites' optical permittivity, 12% on 11 values (mark 10%) and 37% on 5 changes with doping (mark 50%), which misses.", "For AlN and its alloys alone, the sizes were off by these amounts: static permittivity −35 to +15% (9 values); constants e −13 to +24% (14 values); constants d −22 to +28% (9 values); coupling −4 to +94% (7 values); stiffness −16 to +14% (19 values); optical permittivity −6 to −3% (3 values).", "Most alloys' measured values are films' or resonators', and laboratories differ by up to about half, so that error may not all be the method's. Strained films, GaN's piezoelectric constants and hosts other than AlN, GaN and ZnO weren't checked against measurements.", "Against denser k-meshes, in three alloys, the semilocal permittivities, stiffnesses and e33 moved by 0.2% at most, and the shears' e by under 2%.", "In 8 polar cells VASP, along our DFT code's patterns of shifts, differed on average by 12.6% in the ions' part of ε33, 1.2% in e33 and 0.3% in C33.", "In 12 nitride alloys, the standard deviation between two or three quasi-random arrangements was 0 to 8% in e33, 1 to 12% in d33f and 0 to 5% in ε33."], "phases": {"wurtzite": {"static_permittivity_33": {"r²SCAN+rVV10": 11.9, "r²SCAN": 11.96, "PBEsol": 12.81, "LDA": 12.56, "HSE06": 11.77}, "static_permittivity_11": {"r²SCAN+rVV10": 10.28, "r²SCAN": 10.31, "PBEsol": 11.01, "LDA": 10.81, "HSE06": 10.06}, "optical_permittivity_33": {"r²SCAN+rVV10": 5.33, "r²SCAN": 5.29, "PBEsol": 5.89, "LDA": 5.85, "HSE06": 5.0}, "optical_permittivity_11": {"r²SCAN+rVV10": 5.12, "r²SCAN": 5.09, "PBEsol": 5.64, "LDA": 5.59, "HSE06": 4.83}, "e33_C_per_m2": {"r²SCAN+rVV10": 1.27, "r²SCAN": 1.21, "PBEsol": 1.37, "LDA": 1.44, "HSE06": 1.25}, "e31_C_per_m2": {"r²SCAN+rVV10": -0.44, "r²SCAN": -0.41, "PBEsol": -0.48, "LDA": -0.51, "HSE06": -0.42}, "e15_C_per_m2": {"r²SCAN+rVV10": -0.33, "r²SCAN": -0.31, "PBEsol": -0.35, "LDA": -0.37, "HSE06": -0.31}, "d33_pm_per_V": {"r²SCAN+rVV10": 6.6, "r²SCAN": 6.3, "PBEsol": 8.0, "LDA": 8.1, "HSE06": 6.5}, "d31_pm_per_V": {"r²SCAN+rVV10": -2.7, "r²SCAN": -2.6, "PBEsol": -3.3, "LDA": -3.4, "HSE06": -2.7}, "d15_pm_per_V": {"r²SCAN+rVV10": -3.9, "r²SCAN": -3.6, "PBEsol": -4.5, "LDA": -4.6, "HSE06": -3.5}, "d33f_pm_per_V": {"r²SCAN+rVV10": 4.52, "r²SCAN": 4.34, "PBEsol": 5.31, "LDA": 5.33, "HSE06": 4.5}, "e31f_C_per_m2": {"r²SCAN+rVV10": -0.93, "r²SCAN": -0.87, "PBEsol": -1.04, "LDA": -1.11, "HSE06": -0.9}, "thickness_coupling_kt2_percent": {"r²SCAN+rVV10": 5.2, "r²SCAN": 4.7, "PBEsol": 6.0, "LDA": 6.5, "HSE06": 5.1}, "C33_GPa": {"r²SCAN+rVV10": 280, "r²SCAN": 279, "PBEsol": 259, "LDA": 271, "HSE06": 279}, "C11_GPa": {"r²SCAN+rVV10": 290, "r²SCAN": 288, "PBEsol": 272, "LDA": 285, "HSE06": 292}, "C12_GPa": {"r²SCAN+rVV10": 133, "r²SCAN": 129, "PBEsol": 128, "LDA": 136, "HSE06": 131}, "C13_GPa": {"r²SCAN+rVV10": 107, "r²SCAN": 105, "PBEsol": 106, "LDA": 113, "HSE06": 107}, "C44_GPa": {"r²SCAN+rVV10": 85, "r²SCAN": 85, "PBEsol": 78, "LDA": 81, "HSE06": 87}, "sound_speed_along_c_km_per_s": {"r²SCAN+rVV10": 8.99, "r²SCAN": 8.97, "PBEsol": 8.69, "LDA": 8.8, "HSE06": 8.96}, "gap_eV": {"r²SCAN+rVV10": 1.11, "r²SCAN": 1.12, "PBEsol": 0.93, "LDA": 0.89, "HSE06": 2.13}, "lattice_constants_A": {"r²SCAN+rVV10": [3.238, 5.121], "r²SCAN": [3.243, 5.131], "PBEsol": [3.243, 5.118], "LDA": [3.217, 5.074], "HSE06": [3.239, 5.117]}, "what_explains_them_in_r²SCAN+rVV10": {"c_over_a": 1.582, "mean_u": 0.3847, "least_and_most_buckling_of_a_column_A": [0.15, 0.77], "volume_per_cation_site_A3": 23.25, "density_g_per_cm3": 3.656, "by_element": {"Al": {"coordination": 3.9, "bond_A": 1.904, "bader_charge_e": 2.49, "born_charge_11_33_e": [2.65, 2.76], "shift_against_N_pm_per_MV_per_cm": 0.28, "shift_against_N_pm_per_percent_of_strain": 0.74}, "Ti": {"coordination": 3.9, "bond_A": 1.937, "bader_charge_e": 2.02, "born_charge_11_33_e": [3.41, 3.64], "shift_against_N_pm_per_MV_per_cm": 0.29, "shift_against_N_pm_per_percent_of_strain": 1.3}, "Sr": {"coordination": 4.2, "bond_A": 2.388, "bader_charge_e": 1.41, "born_charge_11_33_e": [2.29, 2.33], "shift_against_N_pm_per_MV_per_cm": 0.32, "shift_against_N_pm_per_percent_of_strain": 2.06}, "N": {"coordination": 3.5, "bond_A": 1.911, "bader_charge_e": -2.29, "born_charge_11_33_e": [-2.7, -2.81]}}, "largest_shear_stress_that_the_held_shape_leaves_GPa": 1.7, "effective_polar_frequency_11_33_per_cm": [564, 521], "ions'_part_of_the_permittivity_33": {"linear": 6.58, "between fields of ±1 MV/cm": 6.57}, "with_the_ions_clamped": {"e33_C_per_m2": -0.57, "C33_GPa": 399}, "ions'_part_of_e33_C_per_m2": {"linear": 1.83, "between strains of ±0.5%": 1.83}}, "second_code": {"method": "VASP 6.6.1, in r²SCAN+rVV10 at 600 eV on a shifted 2×2×2 k-mesh, from its own forces, stresses and Berry phases at our DFT code's structure, with the ions free only along our DFT code's patterns of shifts", "ions'_part_of_the_permittivity_33": {"our DFT code": 6.58, "VASP": 6.46}, "e33_C_per_m2": {"our DFT code": 1.27, "VASP": 1.28}, "C33_GPa": {"our DFT code": 280, "VASP": 280}}}}, "changes": {"from": "AlN, stress-free", "the wurtzite phase's static permittivity along c": {"r²SCAN+rVV10": 2.75, "r²SCAN": 2.79, "PBEsol": 3.02, "LDA": 3.03, "HSE06": 2.62, "methods_agree_on_the_sign": "yes"}, "the wurtzite phase's e33, in C/m²": {"r²SCAN+rVV10": -0.24, "r²SCAN": -0.25, "PBEsol": -0.22, "LDA": -0.2, "HSE06": -0.28, "methods_agree_on_the_sign": "yes"}, "the wurtzite phase's d33 with its plane clamped, in pm/V": {"r²SCAN+rVV10": 0.6, "r²SCAN": 0.53, "PBEsol": 0.83, "LDA": 0.9, "HSE06": 0.48, "methods_agree_on_the_sign": "yes"}, "the wurtzite phase's thickness coupling kt², in %": {"r²SCAN+rVV10": -1.6, "r²SCAN": -1.7, "PBEsol": -1.6, "LDA": -1.4, "HSE06": -2.0, "methods_agree_on_the_sign": "yes"}, "the wurtzite phase's C33, in GPa": {"r²SCAN+rVV10": -104, "r²SCAN": -105, "PBEsol": -95, "LDA": -100, "HSE06": -102, "methods_agree_on_the_sign": "yes"}}, "r²SCAN+rVV10_structure_of_the_wurtzite_phase": {"cell_A": [[9.713, 0.0, 0.0], [0.0, 11.216, 0.0], [0.0, 0.0, 10.241]], "fractional_positions": {"Al": "0.9965 0.9950 0.9981; 0.1588 0.2590 0.0047; 0.9994 0.1634 0.2490; 0.1559 0.4117 0.2535; 0.9950 0.9992 0.5016; 0.1516 0.2628 0.4967; 0.9919 0.1696 0.7456; 0.1494 0.4179 0.7418; 0.9999 0.4991 0.9953; 0.9941 0.6663 0.2572; 0.1591 0.9234 0.2600; 0.9926 0.5037 0.5056; 0.1481 0.7514 0.4975; 0.9899 0.6666 0.7453; 0.1522 0.9043 0.7466; 0.3290 0.1776 0.2551; 0.5057 0.4153 0.2546; 0.5083 0.2570 0.4879; 0.3247 0.4931 0.0261; 0.5121 0.7315 0.0085; 0.5091 0.9238 0.2673; 0.5147 0.7478 0.4929; 0.5146 0.8942 0.7416; 0.8358 0.2552 0.9917; 0.6721 0.1611 0.2594; 0.6755 0.9977 0.5037; 0.8351 0.2452 0.5010; 0.6717 0.1696 0.7354; 0.8385 0.4165 0.7464; 0.6788 0.4990 0.0057; 0.8366 0.7484 0.9931; 0.8356 0.9217 0.2588; 0.6778 0.5019 0.5007; 0.8370 0.7542 0.5044; 0.6832 0.6665 0.7449; 0.8425 0.9142 0.7468", "Ti": "0.1527 0.7430 0.0117; 0.5063 0.2668 0.0175; 0.3310 0.6688 0.2391; 0.3231 0.4934 0.4792; 0.8397 0.4117 0.2492; 0.6768 0.6692 0.2489", "Sr": "0.3409 0.9915 0.9917; 0.3335 0.0088 0.4982; 0.3241 0.1584 0.7437; 0.4993 0.4163 0.7520; 0.3341 0.6829 0.7608; 0.6660 0.0044 0.9834", "N": "0.9982 0.0021 0.1871; 0.1556 0.2531 0.1909; 0.9972 0.1643 0.4356; 0.1407 0.4224 0.4322; 0.0018 0.0066 0.6894; 0.1274 0.2666 0.6775; 0.9998 0.1656 0.9392; 0.1651 0.4227 0.9411; 0.0005 0.5032 0.1868; 0.1550 0.7531 0.2023; 0.9895 0.6612 0.4389; 0.1314 0.9036 0.4338; 0.9940 0.5045 0.6921; 0.1275 0.7548 0.6758; 0.9947 0.6575 0.9393; 0.1380 0.8913 0.9387; 0.3340 0.0038 0.2353; 0.5099 0.2498 0.2094; 0.3262 0.2204 0.4321; 0.5165 0.4261 0.4399; 0.3326 0.9453 0.7248; 0.5232 0.2321 0.6594; 0.3377 0.2103 0.9719; 0.5005 0.4351 0.9944; 0.3275 0.4914 0.2168; 0.5079 0.7514 0.1990; 0.3304 0.6743 0.4323; 0.5336 0.9020 0.4417; 0.2954 0.4889 0.6509; 0.5408 0.7431 0.6668; 0.3290 0.6594 0.0088; 0.5118 0.8624 0.9171; 0.6714 0.0006 0.2158; 0.8336 0.2476 0.1859; 0.6756 0.1651 0.4402; 0.8362 0.4121 0.4360; 0.6768 0.9991 0.6972; 0.8339 0.2528 0.6870; 0.6639 0.2109 0.9209; 0.8394 0.4180 0.9421; 0.6758 0.4990 0.1973; 0.8390 0.7542 0.1890; 0.6806 0.6628 0.4308; 0.8363 0.9156 0.4459; 0.7018 0.5125 0.6789; 0.8363 0.7531 0.6897; 0.6776 0.6549 0.9463; 0.8600 0.8998 0.9285"}}, "run_times": ["one phase's search with PET-MAD, and its r²SCAN+rVV10 relaxations in our DFT code, 2 runs (96 atoms): 224 to 328 s each on 4 vCPUs (AMD EPYC).", "r²SCAN+rVV10 relaxations and responses to fields and strains, for 1 phase, in our DFT code (96 atoms): 663 s on 16 vCPUs (AMD EPYC).", "the phases relaxed again in r²SCAN, in our DFT code, with steps from PET-MAD (96 atoms): 52 s on 8 vCPUs (Intel Xeon).", "r²SCAN relaxations and responses to fields and strains, for 1 phase, in our DFT code (96 atoms): 662 s on 16 vCPUs (Intel Xeon).", "the phases relaxed again in PBEsol, in our DFT code, with steps from PET-MAD (96 atoms): 46 s on 8 vCPUs (Intel Xeon).", "PBEsol relaxations and responses to fields and strains, for 1 phase, in our DFT code (96 atoms): 347 s on 16 vCPUs (Intel Xeon).", "the phases relaxed again in LDA, in our DFT code, with steps from PET-MAD (96 atoms): 51 s on 8 vCPUs (Intel Xeon).", "LDA relaxations and responses to fields and strains, for 1 phase, in our DFT code (96 atoms): 364 s on 16 vCPUs (Intel Xeon).", "HSE06 relaxations and responses to fields and strains, for 1 phase, in our DFT code (96 atoms): 10,919 s on 16 vCPUs (Intel Xeon)."]}